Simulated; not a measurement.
{"material": "amorphous Si₁₁Te₅₇S₃₂", "nominal_atomic_percent": {"S": 32.0, "Si": 11.0, "Te": 57.0}, "how_its_cells_were_made": "A learned potential (a NEP) cooled 6 melts of about 100 atoms (starting temperature 1200 K) at 0.7 K/ps, under 0.3 GPa, and another, PET-MAD, annealed them. VASP, in r²SCAN+rVV10 without spin, then relaxed each glass's atoms and volume at 0 K. The melts were cooled under a load, which was chosen to bring six trial glasses near their measured densities. So fast a quench leaves more disorder than a real glass has, and the composition may really crystallise or unmix.", "caution": "Some of these results are doubtful; see the notes after them.", "cell": "Number 6 of 6. One cell's values scatter about the glass's.", "atoms_in_the_cell": {"S": 32, "Si": 11, "Te": 57}, "structure": {"method": "A learned potential's quench, last relaxed in r²SCAN+rVV10 by our DFT code.", "cubic_cell_side_angstrom": 14.844, "positions_angstrom": {"S": [[0.39, 10.18, 9.47], [0.24, 7.83, 0.64], [12.37, 0.48, 6.47], [11.43, 1.93, 9.53], [13.81, 13.99, 0.13], [10.51, 3.25, 6.25], [1.57, 8.99, 6.24], [13.12, 10.72, 1.69], [13.35, 10.69, 6.59], [14.1, 7.37, 7.76], [14.26, 7.14, 4.13], [12.99, 5.15, 14.14], [2.89, 2.17, 6.65], [13.6, 3.64, 4.51], [13.6, 3.67, 7.9], [0.39, 0.83, 3.07], [12.53, 8.62, 13.64], [1.54, 5.37, 5.81], [0.23, 6.57, 12.11], [10.75, 4.57, 2.29], [13.09, 2.29, 1.2], [6.3, 0.23, 11.24], [9.26, 5.46, 3.37], [1.21, 12.57, 2.32], [14.28, 3.03, 11.47], [0.28, 11.03, 14.01], [4.17, 1.13, 5.47], [0.32, 0.6, 8.89], [0.97, 4.4, 2.3], [12.1, 5.29, 10.66], [3.89, 14.25, 8.31], [11.96, 14.16, 2.97]], "Si": [[0.46, 7.2, 6.01], [13.92, 9.55, 0.11], [14.45, 2.8, 2.75], [13.48, 0.3, 1.91], [14.76, 9.44, 7.59], [13.96, 7.03, 13.88], [14.58, 12.15, 0.92], [11.92, 2.36, 7.45], [0.2, 5.16, 4.15], [12.88, 3.45, 9.88], [13.64, 4.97, 12.11]], "Te": [[8.72, 7.56, 2.2], [5.29, 3.98, 12.31], [8.97, 13.94, 5.83], [9.23, 5.44, 13.04], [7.85, 7.5, 9.76], [6.29, 9.89, 14.47], [3.63, 6.87, 9.1], [4.0, 2.73, 9.99], [3.06, 12.57, 9.62], [7.23, 1.86, 7.55], [2.91, 10.04, 2.25], [4.51, 12.27, 2.85], [3.97, 6.08, 0.92], [4.67, 7.27, 4.99], [8.37, 10.75, 1.42], [9.15, 10.08, 12.14], [2.95, 3.87, 13.8], [0.1, 12.76, 8.99], [10.76, 11.68, 13.66], [6.82, 11.08, 3.74], [5.58, 3.94, 2.87], [3.99, 9.82, 12.25], [10.58, 10.28, 9.69], [7.14, 14.71, 3.87], [8.6, 14.52, 0.78], [2.97, 1.14, 14.58], [8.16, 1.31, 10.06], [2.09, 4.68, 9.66], [13.38, 13.12, 11.26], [6.78, 5.75, 14.54], [1.8, 13.06, 6.03], [9.94, 14.35, 13.18], [4.74, 7.17, 11.65], [14.64, 11.77, 4.71], [5.71, 11.02, 10.38], [7.74, 2.59, 4.23], [4.82, 9.53, 6.64], [5.9, 4.37, 7.9], [5.91, 0.97, 14.81], [11.14, 1.25, 4.45], [3.13, 12.68, 13.98], [11.15, 7.87, 6.11], [0.72, 0.88, 6.61], [7.37, 12.95, 11.69], [9.66, 6.27, 7.84], [10.31, 2.87, 13.47], [3.86, 1.8, 3.14], [11.11, 12.94, 9.73], [9.46, 2.68, 1.27], [2.86, 14.43, 11.91], [5.18, 8.35, 2.27], [7.51, 9.84, 7.27], [9.9, 9.28, 4.15], [7.1, 12.59, 7.49], [5.94, 13.02, 14.73], [7.95, 4.8, 10.52], [7.24, 6.24, 6.13]]}}, "density": {"method": "The volume that VASP's r²SCAN+rVV10 gave after the learned potential's quench.", "known_error": "It was about 4% under the measured density in 32 chalcogenide glasses and films.", "g_per_cm3": 4.37}, "thermal_conductivity": {"method": "Calculated by the harmonic theory of Allen and Feldman, in r²SCAN+rVV10 without spin, by our plane-wave PAW DFT code. That relaxed the cell's atoms again at its volume, to 0.003 eV/Å, and found its force constants by perturbation theory, at 300 eV and Γ. They were interpolated to 4×4×4 wavevectors. The long-ranged forces of the Born charges are left out in this cell, where the filled and empty levels at that k-point, which may be a defect's, lie within 0.5 eV, and the levels there are smeared by 0.05 eV. A mode's diffusivity sums its couplings to the others by the heat flux, and we gave that sum's delta function a Gaussian's standard deviation of 0.39 meV, which is four spacings of the lower half of the modes. The modes have Bose–Einstein statistics, and the structure is frozen at every temperature. Anharmonicity, the long free paths of sound waves, any electrons' heat and a film's interfaces are left out.", "known_error": "It usually reads low, and it failed its check on changes. For about 35 chalcogenide glasses and films at room temperature, it gave a median of about 0.75 of the measured value, and 0.6 to 1.15 for eight in ten. Most bulk selenides read about 0.7, as did Ge₂Sb₂Te₅, the best-measured film, while one laboratory's films and two Te-rich glasses mostly read high. It followed the changes among bulk Ge–Ga–Se glasses, but among like tellurides it did worse than assuming none. Other temperatures are unchecked, and many such glasses soften or crystallise below 600 K.", "at_300_k_w_per_m_k": 0.165, "along_x_y_and_z_at_300_k_w_per_m_k": [0.0942, 0.227, 0.175], "by_temperature_w_per_m_k": {"100 K": 0.143, "150 K": 0.155, "200 K": 0.16, "250 K": 0.164, "300 K": 0.165, "400 K": 0.167, "500 K": 0.168, "600 K": 0.169}}, "notes_on_the_results": {"caution": ["Some or all of this glass's cells have partly unmixed, into domains about as wide as a cell. So the values can depend on the cell's size, and needn't be a uniform glass's. "]}, "run_times": ["r²SCAN+rVV10 relaxation, perturbation theory and Allen–Feldman sums in our DFT code (100 atoms): 697 s on 16 vCPUs (AMD EPYC)."]}